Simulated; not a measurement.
{"formula": "LiNiPO4", "space_group": "Pnma", "property": "the optical frequencies, with the atoms that move in each", "method": {"name": "lattice dynamics at Γ, starting from the crystal as relaxed in vdW-DF3-opt2", "program": "VASP 6.6.1", "run_in": "vdW-DF3-opt2", "as_run": ["VASP calculated the vibrations at Γ from displacements in vdW-DF3-opt2, for the relaxed crystal, in its magnetic order."], "in_general": "The harmonic frequencies at the zone centre of the primitive cell are calculated in the ground state's own method and magnetic order, for a metal or an insulator. They leave out the longitudinal shift, anharmonicity and the rest of the zone, so they can't show that a crystal is stable. Against 15 or more crystals' measurements, r²SCAN's and HSE06's highest frequency was typically 2 or 3% off, more if soft. Our DFT code gives the force constants, or VASP the forces on displaced atoms, from which our own scripts take them. The scripts impose the crystal's symmetry and the acoustic sum rule, and find the modes."}, "notes": ["VASP calculated the vibrations at Γ from displacements in vdW-DF3-opt2, for the relaxed crystal, in its magnetic order."], "values": {"lowest_optical_vibration_at_Γ_in_cm⁻¹": 111, "highest_vibration_at_Γ_without_the_longitudinal_shift_in_cm⁻¹": 1076}, "structure": {"cell": {"a": 9.995, "b": 5.842, "c": 4.677}, "sites": [["Li", "4a", 0, 0, 0], ["Ni", "4c", 0.2261, 0.25, 0.4866], ["P", "4c", 0.4064, 0.25, 0.9202], ["O", "4c", 0.0505, 0.25, 0.7045], ["O", "4c", 0.4035, 0.25, 0.2478], ["O", "8d", 0.1663, 0.5399, 0.2766]], "relaxed_in": "vdW-DF3-opt2", "starting_structure": "a measured one from the Crystallography Open Database"}, "notes_on_the_results": {"notes": ["Optical vibrations at Γ in cm⁻¹, each with the element that has the largest share of its kinetic energy: 111 (54% Ni), 118 (60% Ni), 125 (45% O), 157 (54% O), 164 (69% Ni), 170 (61% Ni), 179 (45% O), 182 (90% O), 182 (45% O), 190 (59% Li), 191 (81% Ni), 194 (74% Ni), 195 (85% O), 198 (92% Ni), 214 (48% Li), 216 (44% O), 228 (37% Li), 235 (45% O), 244 (57% O), 245 (73% O), 250 (62% O), 252 (83% O), 256 (33% Ni), 259 (56% O), 261 (99% Li), 265 (89% Li), 265 (56% Li), 281 (41% O), 292 (51% Li), 296 (54% Ni), 299 (43% Ni), 299 (47% O), 301 (91% O), 312 (95% O), 315 (90% O), 319 (80% O), 322 (64% O), 340 (87% O), 346 (91% O), 353 (68% Li), 366 (59% Li), 401 (97% O), 420 (95% O), 428 (97% O), 434 (83% O), 444 (94% O), 446 (77% Li), 447 (98% O), 450 (68% Li), 476 (96% O), 489 (54% O), 493 (67% O), 504 (74% Li), 506 (61% O), 509 (57% O), 533 (58% O), 537 (79% O), 539 (74% O), 548 (82% O), 549 (82% O), 552 (78% O), 597 (77% O), 600 (63% O), 609 (79% O), 611 (66% O), 879 (97% O), 881 (98% O), 884 (98% O), 884 (97% O), 894 (60% O), 901 (58% O), 904 (58% O), 911 (57% O), 959 (60% O), 965 (59% O), 969 (62% O), 1029 (57% O), 1032 (58% O), 1045 (58% O), 1052 (55% O), 1076 (56% O). In a polar crystal these are the transverse frequencies.", "Each element's frequency in cm⁻¹, if one of its atoms moved in every primitive cell, all in step, with the other atoms held, as a root mean square over sites and directions: Li 364, Ni 226, P 697 and O 567. The root mean square of all the frequencies at Γ, with the three acoustic ones as zero, is 529 cm⁻¹."]}, "run_times": {"this_calculation": ["VASP, vdW-DF3-opt2 forces in one displaced cell for Γ phonons, 28 runs (28 atoms, 80 k-points, spin-polarised): 8.8 to 22 min each on 16 vCPUs, summing to 6.4 h."]}}